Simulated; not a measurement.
{"formula": "Sc8Cu2In", "space_group": "C2/m", "property": "plasma frequency and Fermi velocity", "method": {"name": "r²SCAN", "program": "The DFT code and BoltzTraP2 26.3.1", "known_error": "In our tests on 28 metals, its plasma frequencies missed the measured ones by 13% in the median and were mostly too high, most of all in the magnets Fe and FeSn, at 1.7 and 2.6 times the measured."}, "notes": ["BoltzTraP2 interpolated the bands from 5615 irreducible k-points. The sums over the Fermi surface are at 300 K, without spin–orbit coupling. The plasma frequency is Drude's, unscreened. All electrons are taken to have one mean free path λ, which isn't calculated. Correlations that make electrons heavier are left out.", "These are the figures of the magnetic order that is given, and can change much with that order."], "caution": "The crystal's structure or ground state is in some doubt; see the notes after the results.", "structure": {"cell": {"a": 15.656, "b": 4.632, "c": 7.216, "beta": 115.2}, "sites": [["Sc", "4i", 0.1035, 0, 0.477], ["Sc", "4i", 0.1868, 0, 0.9752], ["Sc", "4i", 0.3228, 0, 0.7326], ["Sc", "4i", 0.4519, 0, 0.2529], ["Cu", "4i", 0.3097, 0, 0.3532], ["In", "2a", 0, 0, 0]], "relaxed_in": "r²SCAN", "starting_structure": "a calculated one from the Alexandria database"}, "values": {"plasma_frequency_eV": 1.46, "rms_fermi_velocity_1e5_m_per_s": 1.74, "resistivity_times_mean_free_path_1e-16_ohm_m2": 42.9, "lowest_plasma_frequency_eV": 1.29, "highest_plasma_frequency_eV": 1.57, "resistivity_times_mean_free_path_along_best_axis_1e-16_ohm_m2": 38.5, "resistivity_times_mean_free_path_along_worst_axis_1e-16_ohm_m2": 52.9, "spin_polarisation_of_current_percent": 7}, "ground_state": {"method": "r²SCAN", "program": "dft", "energy_above_hull_meV_per_atom": 45, "magnetic_order": "ferromagnetic", "kind_of_order_is_decided_in_this_method": false}, "notes_on_the_results": {"notes": ["The plasma frequency is 1.57 eV at 18° from a, 1.50 along b and 1.29 at 18° from the normal to the ab plane, with a root mean square of 1.46.", "The resistivity times λ is 38.5 × 10⁻¹⁶ Ω m² at 15° from a, 39.9 along b and 52.9 at 15° from the normal to the ab plane, with a harmonic mean of 42.9.", "The mean plasma frequency is 1.07 eV for the majority spin and 1.00 eV for the minority spin, which add in squares. In these sums the two spins have 0.30 and 0.28 states per eV and atom, with root-mean-square velocities of 1.75 and 1.72 × 10⁵ m/s. With one relaxation time, the current's spin polarisation is 7%, in favour of the majority spin.", "The remaining notes are on the crystal's structure and ground state.", "The magnetic order is undecided, since the lowest states are too close to rank with confidence. DFT often gives a metal weak moments that the real one lacks, so this one's may not be real."]}, "run_times": {"this_property": ["r²SCAN single point with band energies, 18 runs (11 atoms, 384 k-points, spin-polarised): from 43 s (bands at 94 k-points) to 83 s (bands at 702 k-points) on 16 vCPUs (AMD EPYC), summing to 21 min.", "BoltzTraP2, band interpolation and Boltzmann transport, 4 runs (11 atoms, 15 bands): from 4 s (94 irreducible k-points) to 19 s (2,017 irreducible k-points) on 4 vCPUs (Intel Xeon), summing to 33 s.", "BoltzTraP2, band interpolation and Boltzmann transport (11 atoms, 15 bands, 5,615 irreducible k-points): 93 s on 32 vCPUs (AMD EPYC).", "Together these used 6.4 vCPU-hours."]}}